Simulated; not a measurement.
{"material": "amorphous Co₆₃Ni₂₁B₁₆", "nominal_atomic_percent": {"B": 16.0, "Co": 63.0, "Ni": 21.0}, "how_its_cells_were_made": "The learned potential PET-OMat-S 1.0 cooled 4 melts of about 100 atoms (starting temperature 2600 to 2800 K) at 71 to 78 K/ps, with its pressure corrected to DFT's, to 45% of their starting temperature, and then to 300 K in a few ps. VASP, in r²SCAN at one k-point, with collinear spin from a ferromagnetic start, then relaxed each glass's atoms and volume at 0 K. So fast a quench leaves more disorder than a real glass has, and the composition may really crystallise or unmix.", "cell": "Number 4 of 4. One cell's values scatter about the glass's.", "atoms_in_the_cell": {"B": 16, "Co": 64, "Ni": 21}, "structure": {"method": "A learned potential's quench, relaxed in r²SCAN by VASP.", "cubic_cell_side_angstrom": 10.032, "positions_angstrom": {"B": [[1.45, 2.72, 4.39], [7.08, 4.8, 3.23], [8.73, 3.63, 8.33], [4.97, 2.76, 1.68], [2.17, 4.24, 3.89], [5.96, 8.74, 2.1], [6.75, 9.28, 5.98], [4.24, 1.68, 3.03], [2.01, 7.81, 0.25], [8.81, 6.69, 1.38], [5.05, 4.24, 8.32], [1.63, 4.33, 8.65], [9.4, 9.75, 4.16], [6.03, 3.82, 5.34], [9.5, 4.79, 1.39], [9.98, 1.91, 1.94]], "Co": [[1.02, 8.77, 8.45], [4.81, 5.27, 4.53], [2.93, 5.67, 2.76], [5.77, 9.54, 4.1], [7.14, 7.01, 2.84], [1.43, 6.4, 9.06], [7.72, 6.77, 9.31], [3.6, 0.36, 4.78], [4.54, 4.24, 0.21], [0.56, 2.69, 8.53], [0.77, 3.7, 2.49], [2.06, 1.34, 2.94], [5.83, 3.12, 3.44], [0.05, 8.85, 5.98], [5.96, 5.29, 6.81], [5.28, 6.25, 8.8], [8.33, 3.24, 2.54], [4.39, 8.81, 0.64], [7.8, 9.36, 2.86], [2.11, 4.46, 0.52], [4.59, 7.35, 2.77], [3.81, 9.7, 2.66], [7.53, 5.14, 1.19], [9.5, 6.56, 5.55], [6.39, 0.44, 9.88], [5.9, 8.48, 8.77], [5.91, 6.94, 0.82], [3.71, 1.39, 6.85], [6.98, 2.94, 6.94], [9.95, 8.16, 0.4], [4.23, 6.9, 6.64], [5.28, 5.07, 2.2], [9.47, 7.17, 7.81], [3.27, 7.79, 4.64], [2.02, 0.85, 8.39], [9.93, 0.55, 9.85], [1.74, 7.07, 6.7], [0.59, 5.05, 7.17], [2.15, 9.78, 0.48], [5.71, 7.44, 4.98], [8.35, 9.16, 8.47], [1.26, 6.56, 4.12], [6.69, 2.82, 0.83], [7.64, 8.66, 0.72], [5.85, 0.8, 2.05], [9.09, 5.47, 3.27], [7.09, 7.42, 7.02], [1.59, 2.09, 0.66], [3.52, 6.47, 0.57], [4.83, 9.15, 6.5], [3.25, 3.37, 2.31], [9.48, 5.25, 9.4], [8.0, 8.23, 4.87], [1.98, 3.21, 6.63], [3.25, 5.31, 8.04], [9.39, 2.75, 6.54], [9.91, 0.62, 7.45], [1.48, 9.29, 4.18], [2.73, 5.26, 5.54], [4.3, 0.18, 8.71], [5.71, 1.61, 5.38], [1.42, 1.16, 5.71], [3.44, 2.74, 4.62], [9.62, 7.83, 3.02]], "Ni": [[5.45, 2.34, 8.73], [0.21, 9.96, 2.19], [0.36, 4.29, 4.91], [9.79, 1.75, 3.97], [7.33, 5.8, 4.94], [7.98, 3.55, 4.81], [4.42, 3.57, 6.58], [3.34, 7.98, 8.61], [0.82, 6.2, 1.5], [2.48, 9.25, 6.58], [7.45, 1.4, 3.71], [3.92, 1.44, 0.67], [8.22, 1.06, 1.32], [3.09, 2.93, 8.81], [6.96, 4.36, 9.02], [8.29, 5.12, 7.06], [6.52, 0.54, 7.47], [8.26, 0.57, 5.72], [8.1, 1.78, 8.76], [9.24, 3.1, 0.39], [2.19, 8.0, 2.25]]}}, "density": {"method": "The volume that VASP's r²SCAN gave after the learned potential's quench.", "known_error": "Against 31 measured amorphous metals it was 3% high on average, and its root-mean-square error in a change was 9%.", "g_per_cm3": 8.51}}